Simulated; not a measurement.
{"formula": "Mg2GaSbN4", "space_group": "Pmn2_1", "property": "point defect", "of": {"defect": "Sb on Ga's site"}, "method": {"name": "HSE06 supercell at one k-point, with the atoms held where r²SCAN left them after a search in PBEsol, and corrected for its size", "program": "VASP 6.6.1, with our DFT code for the band gap and the permittivities, and pydefect 0.10.1 for the correction"}, "notes": ["Charges from +2 to 0 were calculated, in a supercell of 64 atoms whose images lie 10.3 Å apart. There, at one mean-value k-point, away from Γ, VASP relaxed ten defect structures with PBEsol, and then, with r²SCAN, the best at each charge that the defect held. A relaxation stops, often at its first step in the second functional, once it is predicted to gain under 4 meV more in the first or 8 meV in the second, and that gain is counted. One that runs out of steps may have up to 50 meV left. The size correction (after Kumagai and Oba) uses a static permittivity of 7.9 to 9.8 by axis.", "Only the nearest neighbours are listed, so longer bonds may be left out.", "The remaining notes are on the crystal's structure and ground state.", "The gap in r²SCAN is typically 20 to 30% too narrow, by our tests."], "caution": "Some of these results are doubtful; see the notes after them.", "values": {"host_band_gap_eV": 2.64, "stable_charges": null, "transition_levels": [{"charges": "+2/0", "above_valence_band_eV": null, "below_conduction_band_eV": null}]}, "structure": {"cell": {"a": 6.55, "b": 5.872, "c": 5.34}, "sites": [["Mg", "4b", 0.2497, 0.1658, 0], ["Ga", "2a", 0, 0.3377, 0.4949], ["Sb", "2a", 0, 0.6579, 0.9945], ["N", "2a", 0, 0.3436, 0.1298], ["N", "2a", 0, 0.6499, 0.6212], ["N", "4b", 0.2482, 0.1757, 0.6063]], "relaxed_in": "r²SCAN", "starting_structure": "a calculated one from the Alexandria database"}, "ground_state": {"method": "r²SCAN", "program": "our DFT code", "energy_above_hull_meV_per_atom": 0, "magnetic_order": "none"}, "notes_on_the_results": {"notes": ["VASP then ran HSE06 on two of the defect's structures and on the perfect cell, with the atoms held. Those are the states that were stable in r²SCAN or might become so, and the hybrid hasn't tested any other charge. The valence-band top is the perfect cell's highest level, moved by r²SCAN's step from its k-point to the true top, and the gap of 2.6 eV is HSE06's by our DFT code. These values leave out spin–orbit coupling, which hardly changes the ground state's gap.", "The study in r²SCAN has these doubts. A separate search, for the crystal's doping limits, found this defect lower, with a formation energy at the valence-band top of 0.07 eV at a charge of +1. So which charges are stable isn't settled, nor is any level or energy that this undercuts. Whether a charge more negative than +1 is stable isn't known, since that turns on an energy that this method can't give. The hybrid ran only on its structures, so a level beside a charge of +2, +1 and 0 isn't settled here either.", "As the Fermi level rises through the gap, the defect's charge seems to go from +2 to 0. (+2/0) isn't settled: at a charge of +1, the search for a trapped electron found only one that has at most a quarter of its orbital on any one atom, and whose depth this method can't give. Such a carrier can still be a small polaron that one atom shares with its neighbours. By r²SCAN or r²SCAN+rVV10, with the self-interaction taken out, most that we examined had over two thirds of their orbital on seven atoms. Whatever that state's energy, the charges +2 and 0 cross 2.40 eV above the valence-band top and 0.25 eV below the conduction-band bottom. The charge of 0 may not be stable at all, since the state at a charge of +1 may lie lower. No negative state was found to be stable in the gap.", "Counting from the valence-band top, the study from r²SCAN's energies, in the same gap, has (+2/0) unsettled at 2.34 eV. Not all of that study's levels are settled.", "At a charge of +2, it has 4 N at 2.00 Å, where Ga had 4 N at 1.95 to 1.98 Å. At a charge of 0, it has 4 N at 2.10 to 2.16 Å, where Ga had 4 N at 1.95 to 1.98 Å, and lies 0.3 Å off the site.", "No run was made at a negative charge, since the search stops where PBEsol shows no level of the defect's own for more electrons, so such a state isn't ruled out.", "HSE06 often makes so wide a gap too narrow, by a few tenths of an eV or, in the widest, by over 2 eV, so levels may lie further from one edge or both than is given, and one just inside the true gap may be missed."], "on_the_method": {"known_error": "This sort of defect wasn't checked systematically, but donors' levels deeper than 0.1 eV were 0.3 eV from measured ones on average, and anion vacancies' 0.5 eV."}}, "run_times": {"this_property": ["Our DFT code, r²SCAN single point (16 atoms, 48 k-points): 5 s on 4 vCPUs (AMD EPYC 9R45).", "Our DFT code, HSE06 single point with band energies (16 atoms, 54 k-points, bands at 2 k-points): 60 s on 16 vCPUs (AMD EPYC).", "Our DFT code, r²SCAN single point with band energies (16 atoms, 108 k-points, bands at 4 k-points): 16 s on 4 vCPUs (AMD EPYC).", "Our DFT code, r²SCAN DFPT Γ-point phonons, permittivity and Born charges with their ground state (16 atoms, 72 k-points, 336-point k-mesh for the density and further k-points of its own for the field's response): 1.8 min on 16 vCPUs (AMD EPYC).", "pydefect, finite-size charge corrections, 11 runs: 2 s each on 4 vCPUs (Intel Xeon), summing to 22 s.", "Its runs, timed or not, include those on the perfect crystal, and the semilocal search for the defect's structures."]}}